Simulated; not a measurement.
{"formula": "Ba2LaF7", "space_group": "P2_1/c", "property": "electric field gradients and quadrupole couplings", "method": {"name": "r²SCAN", "program": "dft", "known_error": "In our tests on 74 crystals, 83 quadrupole couplings of various elements lay typically 10% from the measured ones, and within 25% four times in five, though small ones can be far off."}, "notes": ["The gradients are for atoms at rest. Vzz is the tensor's principal value of largest size. A coupling is the size of eQVzz/h, for the isotope's tabulated quadrupole moment Q (Stone, IAEA, INDC(NDS)-0833, 2021). A site's number counts its element's sites in the structure's order.", "The remaining notes are on the crystal's structure and ground state.", "The gap of a halide in r²SCAN is typically 25 to 35% too narrow, by our tests."], "caution": "Some of these results are doubtful; see the notes after them.", "structure": {"cell": {"a": 5.538, "b": 13.332, "c": 8.917, "beta": 90.87}, "sites": [["Ba", "4e", 0.248, 0.0817, 0.3697], ["Ba", "4e", 0.2404, 0.7365, 0.3908], ["La", "4e", 0.2723, 0.0908, 0.8565], ["F", "4e", 0.0155, 0.2628, 0.3598], ["F", "4e", 0.0102, 0.093, 0.63], ["F", "4e", 0.248, 0.5708, 0.2349], ["F", "4e", 0.2506, 0.1596, 0.1033], ["F", "4e", 0.2829, 0.546, 0.5548], ["F", "4e", 0.5053, 0.0933, 0.6267], ["F", "4e", 0.499, 0.7578, 0.1421]], "relaxed_in": "r²SCAN", "starting_structure": "a guess, made by putting other elements into another crystal's structure, and relaxing or resizing it with learned potentials"}, "values": {"sites": {"Ba1": {"Vzz_1e21_V_per_m2": -7.82, "asymmetry": 0.22, "isotope": "137Ba", "quadrupole_coupling_size_MHz": 44.6, "highest_NQR_line_MHz": 22.5}, "Ba2": {"Vzz_1e21_V_per_m2": -8.05, "asymmetry": 0.4, "isotope": "137Ba", "quadrupole_coupling_size_MHz": 45.9, "highest_NQR_line_MHz": 23.6}, "La": {"Vzz_1e21_V_per_m2": 20.0, "asymmetry": 0.88, "Vzz_axis": "at 50° to its shortest bond (to F)", "isotope": "139La", "quadrupole_coupling_size_MHz": 99.8, "highest_NQR_line_MHz": 19.6}, "F1": {"Vzz_1e21_V_per_m2": 2.38, "asymmetry": 0.54}, "F2": {"Vzz_1e21_V_per_m2": -2.23, "asymmetry": 0.95}, "F3": {"Vzz_1e21_V_per_m2": -2.1, "asymmetry": 0.51}, "F4": {"Vzz_1e21_V_per_m2": -2.16, "asymmetry": 0.48}, "F5": {"Vzz_1e21_V_per_m2": 2.3, "asymmetry": 0.6}, "F6": {"Vzz_1e21_V_per_m2": -2.22, "asymmetry": 0.9}, "F7": {"Vzz_1e21_V_per_m2": 2.17, "asymmetry": 0.71}}}, "ground_state": {"method": "r²SCAN", "program": "dft", "energy_above_hull_meV_per_atom": 25, "magnetic_order": "none"}, "notes_on_the_results": {"notes": ["Where the asymmetry is near 1, Vzz's sign and axis say little.", "The remaining notes are on the crystal's structure and ground state.", "The crystal's relaxation moved far from the starting structure."]}, "run_times": {"this_property": ["r²SCAN single point with electric field gradients (40 atoms, 60 k-points): 27 s on 16 vCPUs (AMD EPYC)."]}}